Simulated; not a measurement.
{"formula": "C6H6F4N2O3", "space_group": "P2_1", "property": "orbital make-up of the electronic states", "method": {"name": "r²SCAN+rVV10, with Löwdin's projections of the states", "program": "our DFT code", "known_error": "In our tests on 61 crystals, our DFT code and VASP agreed within 0.05 eV on a centre and 1 point on a share nine times in ten, but another choice of orbitals often changes a share by 10 to 60% of itself, and typically moves a centre by 0.1 eV, or by 0.3 for an early metal's d and 0.7 for a metal's p."}, "notes": ["Our DFT code projects the states on free atoms' orbitals, made orthogonal by Löwdin's method, and our own script averages over energy, so counts and shares are approximate.", "A shell's centre is the mean energy of the middle 80% of its filled states, over all its element's atoms, and its marks are the means around their 10% and 90% points. Its count includes its share of the bonds, so a formally empty shell has one too.", "Energies are from the valence-band top, and states are counted down to −12 eV. A shell may have gaps between its marks, so its centre is a mean and needn't be a level. Weight in a distant band can pull a mark far out, and the centre too.", "The shares of the highest filled and the lowest empty state are means over any states that are degenerate with them. Those within 0.3 eV can differ, since a flatter band nearby can outweigh that state.", "The rest of the states lies in shells that aren't named, such as most elements' outer s, or in no orbital, as between the atoms.", "The remaining notes are on the crystal's structure and ground state.", "In a crystal of molecules, the gap in r²SCAN+rVV10 was typically 35 to 45% narrower than by G₀W₀ in our tests."], "caution": "Some of these results are doubtful; see the notes after them.", "structure": {"cell": {"a": 5.275, "b": 6.641, "c": 11.757, "beta": 101.92}, "sites": [["C", "2a", 0.0593, 0, 0.1823], ["C", "2a", 0.0795, 0.6399, 0.1493], ["C", "2a", 0.1915, 0.8251, 0.1988], ["C", "2a", 0.2315, 0.8959, 0.6385], ["C", "2a", 0.3067, 0.3359, 0.9351], ["C", "2a", 0.3024, 0.726, 0.5652], ["H", "2a", 0.0202, 0.9051, 0.6208], ["H", "2a", 0.1376, 0.143, 0.2171], ["H", "2a", 0.2667, 0.0339, 0.95], ["H", "2a", 0.2849, 0.6361, 0.8967], ["H", "2a", 0.3078, 0.0361, 0.6097], ["H", "2a", 0.4994, 0.9117, 0.7814], ["O", "2a", 0.1857, 0.4732, 0.1614], ["O", "2a", 0.3236, 0.8566, 0.7569], ["O", "2a", 0.4693, 0.8367, 0.0067], ["N", "2a", 0.1666, 0.1618, 0.9166], ["N", "2a", 0.1852, 0.5034, 0.8842], ["F", "2a", 0.2146, 0.7605, 0.451], ["F", "2a", 0.2025, 0.5488, 0.5898], ["F", "2a", 0.4351, 0.8167, 0.2595], ["F", "2a", 0.4378, 0.2005, 0.4183]], "relaxed_in": "r²SCAN+rVV10", "starting_structure": "a measured one from the Crystallography Open Database"}, "values": {"filled_shells": {"C 2p": {"electrons_per_atom": 2.1, "centre_eV": -6.34, "lower_mark_eV": -9.7, "upper_mark_eV": -1.9}, "H 1s": {"electrons_per_atom": 0.5, "centre_eV": -6.57, "lower_mark_eV": -10.2, "upper_mark_eV": -2.6}, "O 2p": {"electrons_per_atom": 4.7, "centre_eV": -3.47, "lower_mark_eV": -7.6, "upper_mark_eV": -1.1}, "N 2p": {"electrons_per_atom": 3.6, "centre_eV": -6.11, "lower_mark_eV": -10.9, "upper_mark_eV": -1.3}, "F 2p": {"electrons_per_atom": 5.3, "centre_eV": -5.91, "lower_mark_eV": -9.6, "upper_mark_eV": -4.0}}, "shares_within_0.3_eV_of_the_valence_band_top_percent": {"C 2p": 43, "O 2p": 24, "N 2p": 21, "F 2p": 10, "the rest": 2}, "shares_within_0.3_eV_of_the_conduction_band_bottom_percent": {"C 2p": 65, "N 2p": 16, "O 2p": 13, "F 2p": 1, "the rest": 5}, "shares_of_the_highest_filled_state_percent": {"C 2p": 42, "O 2p": 24, "N 2p": 23, "F 2p": 10, "the rest": 2}, "shares_of_the_lowest_empty_state_percent": {"C 2p": 64, "N 2p": 15, "O 2p": 14, "F 2p": 1, "H 1s": 1, "the rest": 7}}, "ground_state": {"method": "r²SCAN+rVV10", "program": "our DFT code", "energy_above_hull_meV_per_atom": 202, "magnetic_order": "none"}, "notes_on_the_results": {"notes": ["What a shell has below the lowest energy that is counted, as in the 2s bands of N, O and F, is left out, so its count can be short. That limit may run through a band here, so the marks and centres of H 1s and N 2p may depend on it.", "The remaining notes are on the crystal's structure and ground state.", "Its volume ends 6% smaller than in the measured structure from which it began. The calculation leaves out thermal and zero-point expansion."]}, "run_times": {"this_property": ["Our DFT code, r²SCAN+rVV10 single point with density of states (42 atoms, 60 k-points, 495-point k-mesh for the density of states): 1.7 min on 16 vCPUs (AMD EPYC)."]}}